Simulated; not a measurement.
{"formula": "NaCrO2", "space_group": "R-3m", "property": "surface energy and band edges", "of": {"face": "(1 0 -1 1)", "termination": "half a plane of O, with half a plane of Cr at 0.68 Å, half a plane of O at 1.37 Å and Na at 1.96 Å beneath it as cut"}, "method": {"name": "r²SCAN+U (U = 1 eV on Cr) on a slab, with HSE06 for the band edges that are marked so", "program": "dft"}, "notes": ["Those differ slightly, which adds to the error of any difference between the runs, and can by itself fail a check.", "The cut isn't flat, but goes round some atoms.", "The cut breaks 18.8 Na–O (2.34 to 2.35 Å) and 12.5 Cr–O (2.02 Å) bonds per nm², for the two new faces together.", "With a U, the d or f electrons at a face may have several states, and no other was sought.", "The slab is bare and stoichiometric. A learned potential (PET-OMat) chose its cut and starting positions, from which r²SCAN+U relaxed it, with its middle held.", "The remaining notes are on the crystal's structure and ground state.", "In our tests on oxides, the gap in r²SCAN with a U missed measured ones by 0.5 eV on average, and was about as often too wide as too narrow.", "r²SCAN+U can choose the wrong magnetic order, or give one to a crystal that really has none."], "caution": "Some of these results are doubtful; see the notes after them.", "values": {"surface_energy_J_per_m2": null, "ionisation_energy_eV": null, "electron_affinity_eV": null}, "structure": {"cell": {"a": 2.977, "c": 15.889}, "sites": [["Na", "3a", 0, 0, 0], ["Cr", "3b", 0, 0, 0.5], ["O", "6c", 0, 0, 0.233]], "relaxed_in": "r²SCAN+U (U = 1 eV on Cr)", "starting_structure": "a calculated one from the Materials Project", "slab": {"atoms": 96, "thickness_A": 15.3, "surface_cell": {"a": 5.94, "b": 10.74, "gamma": 90.0}}}, "ground_state": {"method": "r²SCAN+U", "program": "dft", "energy_above_hull_meV_per_atom": 0, "magnetic_order": "antiferromagnetic"}, "notes_on_the_results": {"notes": ["The slab, or the cell that it's set against, may not have kept the crystal's state of spins and orbitals, since the slab has under a quarter of that cell's gap. So its figures are unreliable, and none is given as a value.", "The remaining notes are on the crystal's structure and ground state.", "A non-collinear magnetic order, of which none was calculated, is likely to be lower.", "In its magnetic order, a distortion strains the crystal by up to 0.3% and shifts atoms by up to 0.01 Å, which is averaged out in the structure that is given."], "on_the_method": {"known_error": "None applies, since it gives no value."}}, "run_times": {"this_property": ["The learned potential PET-OMat, first guess at the structure, which DFT may not use (16 atoms): 8 s on 4 vCPUs (AMD EPYC).", "The learned potential PET-OMat, screening and relaxations of candidate slabs, 4 runs: from 34 s (at most 96 atoms, 1 face) to 3.3 min (at most 200 atoms, 3 faces) on 16 vCPUs (AMD EPYC), summing to 7.8 min.", "r²SCAN+U relaxation in a fixed cell, 8 runs (spin-polarised, cell with vacuum): from 23 s (48 atoms, 9 k-points, 5 steps) to 2.8 min (48 atoms, 49 k-points, 2 steps) on 16 vCPUs (AMD EPYC), summing to 12 min.", "r²SCAN+U single point, 10 runs (spin-polarised): from 10 s (48 atoms, 6 k-points, cell with vacuum) to 92 s (96 atoms, 15 k-points, cell with vacuum) on 16 vCPUs (AMD EPYC), summing to 8.4 min.", "r²SCAN+U single point (16 atoms, 80 k-points, spin-polarised): 15 s on 4 vCPUs (AMD EPYC).", "r²SCAN+U single point (16 atoms, 96 k-points, spin-polarised): 20 s on 4 vCPUs (Intel Xeon Platinum 8488C).", "r²SCAN+U single point (16 atoms, 1,430 k-points, spin-polarised): 23 s on 16 vCPUs (AMD EPYC).", "r²SCAN+U single point with band energies, 3 runs (spin-polarised, cell with vacuum): from 2.6 min (80 atoms, 16 k-points, bands at 29 k-points) to 3.5 min (96 atoms, 8 k-points, bands at 18 k-points) on 16 vCPUs (AMD EPYC), summing to 9.2 min.", "r²SCAN+U single point with band energies, 2 runs (16 atoms, bands at 1 k-point, spin-polarised): 9 s (36 k-points) and 12 s (48 k-points) on 4 vCPUs (AMD EPYC).", "HSE06 single point with band energies (16 atoms, 36 k-points, bands at 4 k-points, spin-polarised): 34 s on 16 vCPUs (AMD EPYC).", "HSE06 single point, 3 runs (6 k-points, spin-polarised, cell with vacuum): from 2.2 min (48 atoms) to 5.7 min (64 atoms) on 16 vCPUs (AMD EPYC), summing to 13 min.", "r²SCAN+U relaxation in a fixed cell (32 atoms, 12 k-points, spin-polarised, cell with vacuum, 4 steps): 2.2 min on 16 vCPUs (AMD EPYC).", "r²SCAN+U single point, 3 runs (spin-polarised, cell with vacuum): from 88 s (32 atoms, 16 k-points) to 16 min (48 atoms, 110 k-points) on 16 vCPUs (AMD EPYC), summing to 22 min.", "HSE06 single point (32 atoms, 16 k-points, spin-polarised, cell with vacuum): 47 min on 16 vCPUs (AMD EPYC).", "Together these used 33 vCPU-hours.", "These runs were for 4 cuts of its faces together."]}}